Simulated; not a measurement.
{"formula": "Sc5ZrIn2", "space_group": "Pbam", "property": "relaxed structure and formation energy", "method": {"name": "r²SCAN", "program": "dft", "known_error": "On alloys and other crystals with few anions or none in our tests, it missed measured formation enthalpies by 0.05 eV per atom and volumes by 1.5% on average. Its competing phases and elements may have used any of our builds. Put on one zero, their energies agreed within 0.13 meV per atom in nine of ten, but about one magnetic run in fifty ended in another state."}, "notes": ["A learned potential took the relaxation's first steps, and DFT finished it. No distortion of lower symmetry was looked for, except any that an order of spins or orbitals brings, so the crystal may be unstable against one.", "The hull is built from a list of measured and predicted phases of these elements, in the same method. Most of those were relaxed by a learned potential and then loosely by DFT, which in a few left the potential's cell as it was.", "In our tests the cohesive energies of 22 transition metals missed by 0.4 eV per atom on average, and a compound carries its elements' errors in proportion.", "The states at the Fermi level are averaged over about 0.1 eV.", "A label such as Sc1 counts that element's sites, in the structure's order.", "The formation energy is relative to hcp Sc (ferromagnetic in r²SCAN, unlike the real metal; the moments lower that metal by about 40 meV per Sc atom), ω-Zr (lower in r²SCAN than its usual form) and tetragonal In.", "Our list of phases has no other structure of this formula, so none was compared.", "r²SCAN can give a metal moments that are too large, or that the real one lacks, and can choose the wrong order."], "values": {"formation_energy_eV_per_atom": -0.339, "energy_above_hull_meV_per_atom": 32, "cohesive_energy_eV_per_atom": 4.17, "band_gap_eV": 0.0, "states_at_fermi_level_per_eV_per_atom": 0.71, "unenhanced_sommerfeld_coefficient_mJ_per_K2_per_mol_of_atoms": 1.66, "density_g_per_cm3": 4.91, "volume_Å3_per_atom": 23.06, "magnetic_order": "ferromagnetic", "kind_of_order_is_decided_in_this_method": true, "net_moment_μB_per_formula_unit": 4.36, "dimensions_of_bonding": 3, "is_polar": false, "nearest_neighbours_Å": {"Sc–In": 3.18, "Sc–Zr": 3.18}, "neighbours": {"Sc1": "4 In at 3.19 Å, 6 Sc at 3.19 Å and 2 Zr at 3.20 Å [cuboctahedron]", "Sc2": "4 In (2 at 3.18 and 2 at 3.20 Å), 7 Sc (3 at 3.19, 2 at 3.20 and 2 at 3.21 Å) and 1 Zr at 3.21 Å [cuboctahedron]", "Sc3": "2 Zr at 3.18 Å, 6 Sc (4 at 3.19 and 2 at 3.21 Å) and 4 In (1 at 3.19, 1 at 3.20 and 2 at 3.21 Å) [cuboctahedron]", "Zr": "8 Sc (4 at 3.18, 2 at 3.20 and 2 at 3.21 Å) and 4 In at 3.20 Å [cuboctahedron]", "In": "10 Sc at 3.18 to 3.21 Å and 2 Zr at 3.20 Å [cuboctahedron]"}, "lowest_mixture_of_other_formulas": [{"formula": "Sc3In", "space_group": "P6_3/mmc", "share_of_atoms": 0.438, "formation_energy_eV_per_atom": -0.382, "structure_is_from": "the Materials Project"}, {"formula": "Sc2In", "space_group": "P6_3/mmc", "share_of_atoms": 0.422, "formation_energy_eV_per_atom": -0.477, "structure_is_from": "the Materials Project"}, {"formula": "ScZr8", "space_group": "P6/mmm", "share_of_atoms": 0.141, "formation_energy_eV_per_atom": -0.02, "structure_is_by_analogy": true}], "energy_above_that_mixture_meV_per_atom": 32}, "structure": {"cell": {"a": 6.399, "b": 12.804, "c": 4.504}, "sites": [["Sc", "2a", 0, 0, 0], ["Sc", "4g", -0.0011, 0.2494, 0], ["Sc", "4h", 0.2475, 0.624, 0.5], ["Zr", "2c", 0, 0.5, 0], ["In", "4h", 0.2484, 0.8744, 0.5]], "relaxed_in": "r²SCAN", "before_relaxation": {"source": "a calculated one from the Alexandria database", "space_group": "Pbam", "cell": {"a": 6.372, "b": 12.734, "c": 4.509}, "sites": [["Sc", "2a", 0, 0, 0], ["Sc", "4g", 0.0022, 0.2529, 0], ["Sc", "4h", 0.2392, 0.6197, 0.5], ["Zr", "2c", 0, 0.5, 0], ["In", "4h", 0.2438, 0.8729, 0.5]]}}, "run_times": {"relaxation_and_ground_state": ["The learned potential PET-MAD, first guess at the structure, which DFT may not use (16 atoms): 14 s on 4 vCPUs (AMD EPYC).", "r²SCAN single point, 2 runs (16 atoms): 23 s (150 k-points, light settings) and 31 s (24 k-points, spin-polarised) on 4 vCPUs (AMD EPYC).", "r²SCAN single point, 38 runs (spin-polarised): from 14 s (16 atoms, 150 k-points, light settings) to 72 s (32 atoms, 72 k-points, light settings) on 16 vCPUs (AMD EPYC), summing to 25 min.", "r²SCAN relaxation, 6 runs (spin-polarised): from 41 s (16 atoms, 96 k-points, 5 steps) to 3.0 min (32 atoms, 48 k-points, 6 steps) on 16 vCPUs (AMD EPYC), summing to 9.6 min.", "r²SCAN single point, 3 runs (16 atoms, 150 k-points, spin-polarised, light settings): 4.0 to 5.0 min each on 16 vCPUs (AMD EPYC), summing to 14 min.", "r²SCAN single point with band energies (16 atoms, 240 k-points, bands at 133 k-points, spin-polarised): 58 s on 16 vCPUs (AMD EPYC).", "Together these used 13 vCPU-hours."]}}